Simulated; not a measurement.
{"formula": "GdPdBi", "space_group": "F-43m", "property": "the elastic constants, and the bulk, shear and Young's moduli", "method": {"name": "small strains, starting from the crystal as relaxed in r²SCAN", "program": "VASP 6.6.1", "run_in": "r²SCAN", "as_run": ["VASP strained the relaxed crystal, in r²SCAN."], "in_general": "The cell is strained slightly along each independent direction, its atoms are relaxed, and the elastic constants are read from the stresses, in the ground state's own method and magnetic order. The moduli are Hill's means for a dense polycrystal at 0 K. They say how a perfect crystal gives at first, and nothing of when it yields or breaks. Our DFT code, VASP or ABINIT gives the forces and stresses, and our own scripts fit the constants to them. Outside our DFT code they also relax the atoms, and they correct VASP's stress for its cutoff."}, "notes": ["VASP strained the relaxed crystal, in r²SCAN."], "values": {"bulk_modulus_in_GPa": 84, "shear_modulus_in_GPa": 40, "Young's_modulus_in_GPa": 105}, "structure": {"cell": {"a": 6.73}, "sites": [["Gd", "4a", 0, 0, 0], ["Pd", "4c", 0.25, 0.25, 0.25], ["Bi", "4b", 0.5, 0.5, 0.5]], "relaxed_in": "r²SCAN", "starting_structure": "a calculated one from the Materials Project"}, "notes_on_the_results": {"notes": ["Elastic constants in GPa (atoms relaxed under strains of about 1%, averaged over magnetic domains): C₁₁ = 138, C₁₂ = 57.7, C₄₄ = 40.8.", "A polycrystal, by Hill's mean: bulk modulus 84.4 GPa, shear modulus 40.5 GPa, Young's modulus 105 GPa, Poisson's ratio 0.29."]}, "run_times": {"this_calculation": ["The learned potential PET-OMat, finite-difference Hessian to precondition DFT's relaxation, 5 runs (6 atoms): 9 to 13 s each on 4 vCPUs (AMD EPYC), summing to 58 s.", "VASP, r²SCAN relaxation in a fixed cell for the elastic constants, 5 runs (6 atoms, 14×14×14 k-mesh, spin-polarised): from 27 min (2 steps) to 3.3 h (3 steps) on 32 vCPUs, summing to 12 h.", "Together these used 374 vCPU-hours."]}}